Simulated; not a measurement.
{"formula": "Fe2Co5", "space_group": "P-1", "property": "Bader charges", "method": {"name": "r²SCAN, with Bader's analysis of the density", "program": "our DFT code", "known_error": "In our tests on over 100 crystals, our DFT code's and VASP's mean charges of an element differed by 0.01 e in the median, and by about 0.3 e at most, in perchlorates, where our DFT code's match a calculation with all the electrons."}, "notes": ["A Bader charge is not an oxidation state: in a salt it's usually smaller, and in an alloy it also counts how the atoms share the space.", "Our own script averages the atoms' charges, and gives any maximum of the density on a bond between two like atoms of a non-metal or metalloid to those atoms.", "Electrons between the atoms, as in an electride, count as an atom's unless the density has a maximum there.", "The remaining notes are on the crystal's structure and ground state.", "r²SCAN puts the magnetic metals Cr, Fe and Co too low in energy beside many of their compounds, so one that has been made can seem unstable, most of all where that element is among its competing phases.", "r²SCAN can give a metal moments that are too large, or that the real one lacks, and can choose the wrong order."], "structure": {"cell": {"a": 2.444, "b": 6.14, "c": 6.139, "alpha": 118.18, "beta": 97.56, "gamma": 97.8}, "sites": [["Fe", "2i", 0.4226, 0.7171, 0.5715], ["Co", "1a", 0, 0, 0], ["Co", "2i", 0.1415, 0.573, 0.8568], ["Co", "2i", 0.291, 0.1447, 0.7157]], "relaxed_in": "r²SCAN", "starting_structure": "a calculated one from the Alexandria database"}, "values": {"mean_charges_e": {"Fe": 0.17, "Co": -0.07}, "mean_basin_volumes_Å3": {"Fe": 10.9, "Co": 11.3}}, "ground_state": {"method": "r²SCAN", "program": "our DFT code", "energy_above_hull_meV_per_atom": 48, "magnetic_order": "ferromagnetic"}, "notes_on_the_results": {"notes": ["The remaining notes are on the crystal's structure and ground state.", "Another structure of this formula, one from Alexandria in space group C2/m, lies 37 meV per atom below the crystal."]}, "run_times": {"this_property": ["Our DFT code, r²SCAN single point with Bader charges (7 atoms, 1,280 k-points, spin-polarised): 95 s on 16 vCPUs (AMD EPYC)."]}}